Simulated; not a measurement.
{"subject": "Segregation of Mg in place of Al to the coincidence interface of RuAl(110) with O-terminated α-quartz SiO2(0001)", "series": ["Guests in place of Al at the coincidence interface of RuAl(110) with O-terminated α-quartz SiO2(0001), in which the guest changes", "Mg in place of Al at the interfaces of RuAl (CsCl type), in which the other material or the faces that meet changes"], "method": "Plane-wave PAW r²SCAN, at a cutoff of 540 eV, with no spin–orbit coupling, zero-point energy or entropy. The periodic cell has 234 sites and one guest for every 1.26 nm² of the interface, 8.4 Å from its images. Its size is fixed, and its second interface, whose atoms are held, is 13.8 Å away across the RuAl. The learned potential PET-MAD proposed forms at the interface from 77 starts. r²SCAN relaxed 9 of those forms, mostly the likeliest to be lowest. The perfect crystal, in a cell of 128 sites, was searched likewise. Throughout, the perfect crystal included, the guest replaces one Al atom. It may prefer another sort of site, which isn't compared here. A guest beside a vacancy wasn't tried, and a large one may lie lower there. Nor was it tried on the sites of the SiO2 or inside that, where it may lie lower. Relaxations ran to 0.015 eV/Å, looser than the program's default, on 3 k-points with a Gaussian smearing of 0.25 eV. Each energy is a single point on 19 k-points, at a smearing of 0.15 eV, with a search for lower electronic states, extrapolated to no smearing. In those the program solves a few k-points and interpolates to the rest, which isn't its default, and the search's trials take a coarser mesh. The other cells' meshes are about as dense. The other methods are such single points on r²SCAN's lowest structures, scaled to their own volume of RuAl: PBEsol (510 eV, lengths × 0.9975) and RPBE (510 eV, lengths × 1.0131). Neighbours are an element's atoms up to 1.25 times as far as its nearest. A segregation energy is a form's energy less that of the guest's lowest form in the perfect crystal, so a negative one means that the interface binds it. Whether the guest would dissolve or precipitate isn't tested.", "known_errors": "In our tests on 6 cases at interfaces, twice the area moved the lowest segregation energy by 0.04 eV on average (8% of the mean size, and at most 0.11 eV), and the change in the work of separation by 0.07 eV on average (8% of the mean size, and at most 0.18 eV). Harder searches on other potentials found a form over 0.05 eV lower, in the bulk or at the interface, in none of 20 random cases, and on the faces in 4 of 20. None of those tests had a compound wire or SiO2. ", "lab_check": "Too few measurements could be compared to pass or fail our segregation energies at interfaces. Against the only one, a loosely measured enthalpy at Al's interface with Al₂O₃, r²SCAN bound the guest too weakly, by 57% of the measured size.", "clean_interface": {"method": "r²SCAN", "surface_cells_of_wire_and_partner": [10, 6], "angle_between_their_shortest_lattice_vectors_deg": 0.0, "wire_strain_percent": 0, "partner_principal_strains_percent": [1.1, -1.0], "wire_thickness_A": 13.8, "partner_thickness_A": 10.7, "wire_atoms_in_a_full_layer": 20, "wire_atoms_added_at_the_interface": 12, "wires_outer_layers": [{"atoms": 12, "spacing_from_the_partners_first_layer_A": 1.12}], "pairs_across_the_interface": {"Al-O": {"shortest_A": 1.73, "within_2.24_A": {"pairs_per_nm2": 15.1, "mean_A": 1.89}}, "Al-Si": {"shortest_A": 2.64, "within_2.78_A": {"pairs_per_nm2": 0.8, "mean_A": 2.64}}, "Ru-O": {"shortest_A": 2.17, "within_2.54_A": {"pairs_per_nm2": 1.6, "mean_A": 2.18}}, "Ru-Si": {"shortest_A": 3.04, "within_3.08_A": {"pairs_per_nm2": 0.8, "mean_A": 3.04}}}, "work_of_separation_J_m2": 6.27, "parted_face": "The faces keep the interface's own arrangement or number of atoms, so they aren't both perfect.", "work_of_adhesion_against_a_perfect_face_J_m2": 5.44, "work_of_parting_one_layer_within_the_wire_J_m2": 3.55, "bonds_that_the_partners_bare_face_formed_A": {"O-O": [1.61, 1.61, 1.61, 1.61, 1.61, 1.62]}, "partner": "Every layer of it has distorted, by 0.17 to 1.03 Å.", "doubts": ["Some of these results are doubtful; see the notes after them."], "found_by": "learned potentials' searches over translations and the number of the wire's formula units, with the lowest forms relaxed in r²SCAN. The orientation and termination were chosen, and the interface was kept sharp.", "antisites": "The clean interface already has Ru on sites of the crystal's Al (2.4 to 2.6 Å from the plane). Sites here are named by their atoms in the clean cell. So a guest or vacancy in such an atom's place is really on the other sublattice, and its binding includes that antisite's removal, while the other element in its place restores the crystal's order.", "notes_on_the_results": {"doubts": ["It has an electronic state 0.10 eV a cell below the one in which it was relaxed."]}}, "doubts": ["Some of these results are doubtful; see the notes after them."], "in_the_perfect_crystal": [{"form": "in place of Al", "r²SCAN": {"site_without_the_guest": {"neighbours": "8 Ru at a mean 2.58 Å and 6 Al at a mean 2.98 Å", "Voronoi_volume_A3": 13.3}, "guest_to_neighbours_A": {"Ru": [2.63, 2.63, 2.63, 2.63, 2.63, 2.63, 2.63, 2.63], "Al": [2.97, 2.97, 2.97, 2.97, 2.97, 2.97]}, "guest_Voronoi_volume_A3": 13.8, "largest_move_of_the_host_A": 0.05, "guest_Bader_charge_e": 1.6}}], "at_the_interface": [{"form": "in place of Al, 0.3 Å from the plane (the tightest site)", "such_places_per_nm2": 0.79, "r²SCAN": {"site_without_the_guest": {"neighbours": "3 O at a mean 1.99 Å", "Voronoi_volume_A3": 12.7}, "guest_to_neighbours_A": {"O": [2.01, 2.05, 2.13]}, "guest_Voronoi_volume_A3": 14.5, "largest_move_of_the_host_A": 0.24, "guest_Bader_charge_e": 1.71, "segregation_energy_eV": -2.3}}, {"form": "off its site, on the plane, with one Al site left empty 1.9 Å away", "such_places_per_nm2": 0.79, "r²SCAN": {"site_without_the_guest": {"neighbours": "2 O at a mean 1.94 Å and 2 Ru at a mean 2.50 Å", "Voronoi_volume_A3": 15.4}, "guest_off_that_site_A": 1.9, "guest_to_neighbours_A": {"O": [2.06, 2.07, 2.08, 2.24], "Al": [2.61, 3.16], "Si": [2.74, 3.31]}, "guest_Voronoi_volume_A3": 14.6, "largest_move_of_the_host_A": 0.67, "guest_Bader_charge_e": 1.71, "segregation_energy_eV": -2.28}}, {"form": "in place of Al, 0.5 Å from the plane", "such_places_per_nm2": 0.79, "r²SCAN": {"site_without_the_guest": {"neighbours": "2 O at a mean 1.89 Å and 2 Ru at a mean 2.58 Å", "Voronoi_volume_A3": 15.2}, "guest_off_that_site_A": 0.32, "guest_to_neighbours_A": {"O": [1.98, 2.05], "Ru": [2.73, 2.89]}, "guest_Voronoi_volume_A3": 16.4, "largest_move_of_the_host_A": 0.24, "guest_Bader_charge_e": 1.65, "segregation_energy_eV": -2.2}}, {"form": "in place of Al, 0.5 Å from the plane", "such_places_per_nm2": 0.79, "r²SCAN": {"site_without_the_guest": {"neighbours": "2 O at a mean 1.91 Å and 4 Ru at a mean 2.75 Å", "Voronoi_volume_A3": 14.9}, "guest_off_that_site_A": 0.31, "guest_to_neighbours_A": {"O": [2.03, 2.05], "Ru": [2.76, 2.85, 2.87, 3.14]}, "guest_Voronoi_volume_A3": 16.7, "largest_move_of_the_host_A": 0.64, "guest_Bader_charge_e": 1.67, "segregation_energy_eV": -2.14}}, {"form": "in place of Al, 0.5 Å from the plane", "such_places_per_nm2": 0.79, "r²SCAN": {"site_without_the_guest": {"neighbours": "1 O at a mean 1.85 Å and 4 Ru at a mean 2.60 Å", "Voronoi_volume_A3": 15.8}, "guest_off_that_site_A": 0.6, "guest_to_neighbours_A": {"O": [2.04, 2.18], "Ru": [2.6, 2.72, 2.77], "Si": [2.64]}, "guest_Voronoi_volume_A3": 16.6, "largest_move_of_the_host_A": 0.32, "guest_Bader_charge_e": 1.64, "segregation_energy_eV": -1.8}}, {"form": "in place of Al, 0.5 Å from the plane", "such_places_per_nm2": 0.79, "r²SCAN": {"site_without_the_guest": {"neighbours": "2 O at a mean 1.81 Å", "Voronoi_volume_A3": 13.4}, "guest_to_neighbours_A": {"O": [1.95, 1.96]}, "guest_Voronoi_volume_A3": 15.9, "largest_move_of_the_host_A": 0.67, "guest_Bader_charge_e": 1.67, "segregation_energy_eV": -1.59}}, {"form": "in place of Al, 2.6 Å from the plane (the roomiest site)", "such_places_per_nm2": 0.79, "r²SCAN": {"site_without_the_guest": {"neighbours": "7 Ru at a mean 2.65 Å and 5 Al at a mean 3.15 Å", "Voronoi_volume_A3": 17.2}, "guest_off_that_site_A": 0.38, "guest_to_neighbours_A": {"Ru": [2.63, 2.64, 2.65, 2.65, 2.86, 2.89, 3.11], "Al": [2.96, 2.98, 3.23, 3.35, 3.36, 3.47, 3.69], "O": [3.36, 3.55, 3.88]}, "guest_Voronoi_volume_A3": 18.4, "largest_move_of_the_host_A": 0.08, "guest_Bader_charge_e": 1.58, "segregation_energy_eV": -0.76}}], "lowest_form": {"segregation_energy_eV": {"r²SCAN": -2.3, "PBEsol": -2.09, "RPBE": -2.19}, "agreement": "The methods agree on the sign. In r²SCAN, PBEsol and RPBE the interface binds the guest. They span 0.21 eV, or 9% of the largest."}, "cohesion": {"method": "The cell is parted between its two materials by 13 Å of vacuum, with a dipole correction, and relaxed. The change in the work of separation is the guest's energy on the faces less that in its lowest form at the interface (Rice and Wang's measure), so a positive one strengthens it and a negative one embrittles it. This is ideal brittle parting, with no plasticity, and it matters only as far as the guest gathers there. r²SCAN relaxed 5 of the potential's forms on the faces. The two materials stay joined at the cell's second interface.", "lab_check": "This sort missed its lab check, of the sign of a guest's effect on adhesion. With the guest in the lowest form that counted on either face, r²SCAN (in some cases r²SCAN+rVV10) had the right sign in 12 of 13 cases where it lowers a measured adhesion, and in 6 of 11 where it raises one (3 of 11 before we found values on oxides' faces unsound, and stopped counting them). With the guest kept on the wire's face those were 9 of 13 and 9 of 11. Most of the measurements are loose, and a bare face can be far more reactive than a real one.", "doubts": ["The bare oxygen-rich face is far more reactive than a real one, and the lowest way of pairing its oxygens wasn't searched for.", "Some of these results are doubtful; see the notes after them."], "with_the_guest_on_the_face_of_the_wire": {"form": "in place of Al, in the outermost plane of the face of RuAl", "r²SCAN": {"site_without_the_guest": {"neighbours": "2 Ru at a mean 2.51 Å and 4 Al at a mean 2.92 Å"}, "guest_off_that_site_A": 0.69, "guest_to_neighbours_A": {"Ru": [2.59, 2.59], "Al": [3.04, 3.07, 3.08, 3.09]}, "largest_move_of_the_host_A": 0.67, "guest_Bader_charge_e": 1.37, "change_in_work_function_eV": -0.19, "segregation_energy_eV": -2.12}, "change_in_work_of_separation_eV_per_guest": {"r²SCAN": 0.19, "PBEsol": 0.04, "RPBE": 0.32}, "at_this_coverage": {"r²SCAN": {"J_m2": 0.02, "percent_of_the_clean_work": 0.4}}, "agreement": "In r²SCAN and RPBE it raises the work of this parting, which may not be the easiest. In PBEsol the value is within 0.05 eV of zero. They span 0.28 eV, or 88% of the largest."}, "with_the_guest_on_the_face_of_the_other_material": "No value is given. That parting may be the easier one.", "notes_on_the_results": {"doubts": ["In r²SCAN and RPBE, on the faces, the cell without the guest is magnetic, which may be an artefact.", "The clean RuAl parts more easily within itself, so this isn't where the joint would break, and its own atoms may also gain by staying on the other face.", "So its faces are metastable, and the value of a guest that disturbs them is unsure by up to about 1.3 eV."]}}, "structure": {"about": "The lowest form at the interface, relaxed in r²SCAN, in Å, from the guest outwards. The interface is normal to z.", "cell": [[0.0, 8.436, 0.0], [-14.914, 0.0, 0.0], [-0.48, -0.466, 24.499]], "atoms": "Mg 0.00 0.00 0.00; O 0.19 -1.85 0.77; O 1.84 0.23 0.88; O -0.86 1.82 0.71; Ru 1.26 -0.48 -2.51; Al 2.79 -0.39 -0.54; Ru -1.62 -0.36 -2.44; Si -2.10 1.37 1.71; Ru -0.07 1.71 -2.51; O -2.99 0.30 0.95; Ru 1.40 -2.75 -0.67; Al -0.49 3.24 -0.36; O -1.39 0.66 2.98; Si 2.49 1.36 1.85; Al -3.31 -0.68 -0.44; Si -0.47 -2.92 1.76; Al -0.34 -2.50 -2.51; O 1.34 2.09 2.71; O -1.36 -2.04 2.78; Ru 2.53 1.73 -2.38; Si -1.03 -0.74 3.69; O 0.54 -0.69 4.07; O 3.22 2.49 0.96; O -1.38 -3.96 0.82; O -3.59 -2.33 0.50; Al -3.12 1.69 -2.46; O -3.04 2.59 2.24; O 3.55 0.66 2.86; Ru 3.20 -2.45 -2.29; O 0.62 -3.80 2.60; Ru 4.34 1.60 -0.71; Al -0.16 -0.41 -4.66; Ru 1.31 3.89 -2.28; Al -2.82 -3.74 -0.42; Al -3.17 -2.36 -2.70; Ru -1.70 3.82 -2.48; Al 3.12 3.93 -0.14; O 3.98 -1.92 2.43; Ru 1.33 1.71 -4.60; Ru 4.44 -0.28 -2.52; Si 1.27 3.48 3.54; Ru -1.60 1.75 -4.58; Ru -4.71 -0.30 -2.39; Ru 1.45 -2.51 -4.43; Si 3.99 -0.73 3.54; Al 2.87 -0.40 -4.59; O -1.89 -0.89 5.04; Ru -1.62 -2.49 -4.64; Al -3.12 -0.37 -4.60; Si 1.52 -0.91 5.33; Si -4.78 -2.72 1.61; O 3.01 -1.15 4.75; O 0.35 3.22 4.84; Al -0.12 3.87 -4.59; O -4.02 -3.46 2.83; Al 6.02 -0.37 -0.39; Si -3.42 3.61 3.44; O -5.48 -1.37 2.18; Si 5.21 -2.67 1.69; O -4.37 -0.28 4.29; O 4.70 -3.91 0.75; O -2.08 3.97 4.25; O 2.76 3.85 4.04; Al -6.19 0.41 -0.54; Ru 4.30 3.77 -2.53; O 5.98 -1.74 0.68; O -5.95 2.07 0.52; Ru -4.45 3.90 -2.38; Ru 4.26 1.73 -4.48; O 1.51 0.38 6.30; Si -3.43 -0.79 5.49; Si -1.12 3.47 5.43; O 1.02 -2.21 6.15; O -1.70 2.10 6.05; Al 2.82 3.83 -4.62; Ru 5.76 -2.43 -2.45; Ru -4.52 1.75 -4.66; Si -5.76 -0.47 3.50; Al 6.06 1.78 -2.49; Ru 4.39 -2.50 -4.55; Ru 1.38 -0.37 -6.68; Al -3.13 3.87 -4.69; Al -6.02 1.88 -2.72; O 5.50 -0.56 4.10; Ru -1.63 -0.38 -6.72; Al -0.15 1.72 -6.75; O -5.85 -3.67 0.94; Al -6.06 -2.48 -2.45; O -4.50 2.99 4.46; O -6.28 0.97 2.98; Al -5.97 3.68 -0.43; Ru -4.67 -2.46 -4.64; Al 5.81 3.99 -0.62; Al -0.08 -2.48 -6.68; O 3.51 2.06 5.90; Si 3.91 3.42 5.11; O 7.32 0.37 0.74; Si -7.01 1.58 1.68; O -3.90 -2.25 5.97; Al 5.87 -0.34 -4.66; Al 2.90 1.73 -6.73; O 5.30 3.14 4.32; O 6.19 -3.31 2.83; O -3.50 0.26 6.72; Si 2.52 1.44 7.02; O 6.81 2.66 2.17; Al -3.10 1.75 -6.77; Al -6.07 -0.34 -4.68; O -1.04 -3.84 6.58; Al 2.83 -2.49 -6.71; Si -0.02 -2.77 7.24; Ru 1.36 3.81 -6.68; Al -3.14 -2.48 -6.71; Ru 7.38 -0.37 -2.55; Si -2.55 1.44 7.25; Ru -1.60 3.84 -6.72; Ru 4.35 -0.40 -6.68; O -0.91 -1.57 7.86; Ru -4.60 -0.37 -6.75; Si 6.53 3.68 3.43; O 1.65 2.64 7.65; O -6.88 -1.12 4.49; O 4.06 -3.81 6.17; Al 5.86 3.82 -4.61; Si 6.60 -0.95 5.22; Si -5.87 3.25 5.27; Al -6.06 3.86 -4.62; O -1.52 0.91 8.37; Ru 7.39 3.91 -2.43; Al -0.12 -0.37 -8.83; Ru 7.33 1.76 -4.64; O -6.29 1.86 5.95; Ru 4.35 3.86 -6.69; O 3.30 0.70 8.22; O 6.19 -2.32 5.99; O 4.27 -1.61 7.68; Ru 7.31 -2.49 -4.55; Ru -4.61 3.85 -6.75; O -3.50 2.54 7.94; Al 5.81 1.74 -6.72; O -7.03 3.79 4.29; Si -4.84 -2.89 7.11; Si -1.02 -0.47 9.01; Ru 1.40 1.72 -8.83; Si 5.05 -2.85 7.02; Ru -1.60 1.73 -8.84; O 0.78 -3.47 8.44; O 6.64 0.23 6.32; Al -6.08 1.74 -6.72; Ru 1.37 -2.49 -8.80; Ru -1.61 -2.49 -8.77; Al 5.88 -2.48 -6.71; Al 2.88 -0.39 -8.83; Al -3.11 -0.37 -8.84; Al -6.11 -2.47 -6.76; O -5.66 -4.10 6.46; Al -0.09 3.84 -8.82; Si 1.36 3.55 8.95; Si 3.87 -0.65 8.92; O -5.83 -1.77 7.69; O -3.91 -3.37 8.35; O 0.29 -0.33 9.94; Ru 7.34 -0.36 -6.75; Ru 4.34 1.74 -8.83; Al 2.85 3.85 -8.83; Ru -4.62 1.74 -8.84; Al -3.10 3.84 -8.85; Ru 4.38 -2.50 -8.80; Si -7.32 1.30 7.06; Ru -4.61 -2.49 -8.83; O 0.27 2.82 9.90; O 2.82 -1.43 9.90; Si -3.59 3.67 9.07; O -2.07 -0.95 10.20; O 6.72 2.51 7.67; O -6.52 0.65 8.28; Al 5.81 -0.36 -8.83; Ru 7.33 3.85 -6.72; O 5.67 -3.68 8.25; Al -6.07 -0.38 -8.87; Si -5.99 -0.73 8.92; O -4.66 -0.37 9.77; O 2.66 3.84 9.86; O -2.31 3.73 10.08; Al -0.04 1.73 -10.88; Ru 1.39 -0.40 -10.96; Al -0.21 -2.43 -10.82; Ru -1.65 -0.32 -11.00; O 5.07 -0.22 9.93; Al 5.87 3.83 -8.85; Al -6.13 3.85 -8.84; Al -3.17 1.78 -10.87; Al 2.86 1.72 -10.98; Al 2.97 -2.45 -10.83; Si 6.40 3.49 8.91; Ru 0.75 1.28 11.44; Al -3.05 -2.51 -10.85; Al -0.52 -0.98 11.54; Ru 7.34 1.72 -8.82; Ru -1.55 3.81 -10.94; O -4.75 3.27 10.18; Ru 7.31 -2.47 -8.85; Al 2.36 -0.67 11.49; O 5.50 2.71 10.05; Al -0.79 3.36 11.26; Al -3.66 -0.91 11.20; Ru 1.36 3.92 -11.09; Ru 4.36 -0.37 -11.00; Ru -2.13 1.15 11.66; Ru -4.55 -0.42 -11.03; Ru -2.11 -2.94 11.57; Al 2.52 3.09 11.50; Ru 0.89 -3.09 11.74; Ru 4.12 1.21 11.42; Ru 3.56 -2.95 11.36; O -7.06 -1.32 9.99; Ru 4.34 3.83 -10.96; Al 5.82 1.74 -10.88; Ru -4.65 3.87 -10.96; Ru -5.00 1.24 11.47; Al -6.07 1.73 -10.94; Al -3.54 3.33 11.67; Al 5.83 -2.49 -10.98; Al 5.37 -1.11 11.50; Al -6.15 -2.46 -10.90; O -7.25 -4.40 9.76; Ru -5.05 -2.98 11.66; Ru 7.30 -0.36 -10.96; Al 5.30 3.66 11.58; Al -6.48 3.28 11.24; Al -6.64 -0.69 11.62; Ru 6.77 1.35 11.53; Ru 7.06 -2.97 11.37; Ru 7.36 3.82 -11.04"}, "notes_on_the_results": {"doubts": ["In r²SCAN, at the interface, the final single point has forces of up to 0.26 eV/Å, so the form may lie somewhat lower.", "In r²SCAN and RPBE, at the interface, the cell without the guest is magnetic, which may be an artefact."]}, "run_times": ["relaxations with the learned potential PET-MAD, which propose the guest's sites, 3 runs (128 to 234 atoms): 51 to 2,180 s each on 16 vCPUs (AMD EPYC, Intel Xeon).", "r²SCAN relaxation, 2 runs (128 atoms): 147 to 159 s each on 8 vCPUs (AMD EPYC).", "r²SCAN single point, with a search for lower electronic states, in the DFT code, 11 runs (128 to 234 atoms): 33 to 241 s each on one H100.", "r²SCAN single point, with a search for lower electronic states, in the DFT code (128 atoms): 417 s on 16 vCPUs (AMD EPYC 9755).", "PBEsol stresses of the perfect crystal, for its lattice, in the DFT code (2 atoms): 5 s on 16 vCPUs (AMD EPYC).", "PBEsol single point, with a search for lower electronic states, in the DFT code (128 atoms): 130 s on 16 vCPUs (Intel Xeon 6975P-C).", "PBEsol single point, with a search for lower electronic states, in the DFT code (128 atoms): 25 s on one H200.", "RPBE stresses of the perfect crystal, for its lattice, in the DFT code (2 atoms): 5 s on 16 vCPUs (AMD EPYC).", "RPBE single point, with a search for lower electronic states, in the DFT code (128 atoms): 165 s on 16 vCPUs (AMD EPYC).", "RPBE single point, with a search for lower electronic states, in the DFT code (128 atoms): 24 s on one H200.", "r²SCAN relaxation, 15 runs (234 atoms): 186 to 944 s each on 16 vCPUs (AMD EPYC, AMD EPYC 9755, Intel Xeon 6975P-C, Intel Xeon Platinum 8488C).", "r²SCAN single point, with a search for lower electronic states, in the DFT code (234 atoms): 1,563 s on 32 vCPUs (AMD EPYC).", "r²SCAN relaxation, 7 runs (234 atoms): 16 to 91 s each on one H100.", "PBEsol single point, with a search for lower electronic states, in the DFT code, 4 runs (234 atoms): 54 to 64 s each on one H100.", "PBEsol single point, with a search for lower electronic states, in the DFT code (234 atoms): 530 s on 32 vCPUs (Intel Xeon).", "RPBE single point, with a search for lower electronic states, in the DFT code, 4 runs (234 atoms): 48 to 73 s each on one H100.", "RPBE single point, with a search for lower electronic states, in the DFT code (234 atoms): 902 s on 32 vCPUs (AMD EPYC).", "r²SCAN relaxation, in which at least one calculation stopped for want of memory: 857 s on 16 vCPUs (AMD EPYC).", "r²SCAN relaxation (234 atoms): 1,301 s on 32 vCPUs (Intel Xeon)."]}